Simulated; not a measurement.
{"formula": "Y2Ni4Ge3P", "space_group": "P4mm", "property": "electric field gradients and quadrupole couplings", "method": {"name": "r²SCAN", "program": "our DFT code", "known_error": "In our tests on 74 crystals, 83 quadrupole couplings of various elements lay typically 10% from the measured ones, and within 25% four times in five, though small ones can be far off."}, "notes": ["The gradients are for atoms at rest. Vzz is the tensor's principal value of largest size. A coupling is the size of eQVzz/h, for the isotope's tabulated quadrupole moment Q (Stone, IAEA, INDC(NDS)-0833, 2021). A site's number counts its element's sites in the structure's order."], "caution": "Some of these results are doubtful; see the notes after them.", "values": {"sites": {"Y1": {"Vzz_1e21_V_per_m2": -2.45, "asymmetry": 0.0}, "Y2": {"Vzz_1e21_V_per_m2": 0.34, "asymmetry": 0.0}, "Ni1": {"Vzz_1e21_V_per_m2": 0.89, "asymmetry": 0.17, "isotope": "61Ni", "quadrupole_coupling_size_MHz": 3.49, "highest_NQR_line_MHz": 1.75}, "Ni2": {"Vzz_1e21_V_per_m2": 0.75, "asymmetry": 0.64, "isotope": "61Ni", "quadrupole_coupling_size_MHz": 2.93, "highest_NQR_line_MHz": 1.56}, "Ge1": {"Vzz_1e21_V_per_m2": 6.19, "asymmetry": 0.0, "Vzz_axis": "along c (towards a neighbouring Ge)", "isotope": "73Ge", "quadrupole_coupling_size_MHz": 29.3, "highest_NQR_line_MHz": 4.89}, "Ge2": {"Vzz_1e21_V_per_m2": 7.68, "asymmetry": 0.0, "Vzz_axis": "along c (towards a neighbouring Ge)", "isotope": "73Ge", "quadrupole_coupling_size_MHz": 36.4, "highest_NQR_line_MHz": 6.07}, "Ge3": {"Vzz_1e21_V_per_m2": 10.1, "asymmetry": 0.0, "Vzz_axis": "along c (towards a neighbouring P)", "isotope": "73Ge", "quadrupole_coupling_size_MHz": 47.7, "highest_NQR_line_MHz": 7.94}, "P": {"Vzz_1e21_V_per_m2": 4.3, "asymmetry": 0.0}}}, "structure": {"cell": {"a": 3.989, "c": 9.671}, "sites": [["Y", "1a", 0, 0, 0], ["Y", "1b", 0.5, 0.5, 0.4921], ["Ni", "2c", 0.5, 0, 0.2349], ["Ni", "2c", 0.5, 0, 0.7497], ["Ge", "1a", 0, 0, 0.3653], ["Ge", "1a", 0, 0, 0.624], ["Ge", "1b", 0.5, 0.5, 0.8729], ["P", "1b", 0.5, 0.5, 0.1274]], "relaxed_in": "r²SCAN", "starting_structure": "a guess, made by putting other elements into another crystal's structure, and relaxing or resizing it with learned potentials"}, "ground_state": {"method": "r²SCAN", "program": "our DFT code", "energy_above_hull_meV_per_atom": 4, "magnetic_order": "none"}, "notes_on_the_results": {"notes": ["By Löwdin's projections, Ge1's p orbital along the axis of Vzz holds 0.97 electrons, and the two across it 1.13 each on average; Ge2's p orbital along the axis of Vzz holds 0.94 electrons, and the two across it 1.14 each on average; Ge3's p orbital along the axis of Vzz holds 0.91 electrons, and the two across it 1.14 each on average. These counts move charge from anions to cations, so they compare only between sites with like neighbours, and to about 0.03 electron. In our tests such counts followed large changes of a gradient, but not always those of about 10%.", "The gradient at Ni1 and Ni2 is less sure than the known error says. In our repeats of gradients over 0.3 × 10²¹ V/m² that passed our other checks, our DFT code's and VASP's sizes differed by over a quarter at 17 of 48 sites of Ni and 12 of 44 of Ir, against 4% of all others.", "At Y1, Y2, Ni1, Ni2 and P, a coarser mesh of k-points may change the gradient by up to a quarter, or by 0.04 × 10²¹ V/m² where it is small."]}, "run_times": {"this_property": ["Our DFT code, r²SCAN single point with electric field gradients (10 atoms, 2,560 k-points): 29 s on 16 vCPUs (AMD EPYC).", "Our DFT code, r²SCAN single point with electric field gradients (10 atoms, 1,210 k-points): 68 s on 4 vCPUs (AMD EPYC).", "Our DFT code, r²SCAN single point (10 atoms, 588 k-points): 50 s on 4 vCPUs (AMD EPYC).", "Together these used 16 vCPU-minutes."]}}